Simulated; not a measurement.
{"step": "CH3CNC(CH)CH2* → CH2C(CH)N* + CH3C*", "face": "θ-CuAl₂(101)", "about": "Part of a network of reactions for the thermal atomic layer deposition of CuAl2 on itself. The slab was cut from the crystal at rev-vdW-DF2's lattice (a = 6.044, c = 4.870 Å), and is 6.3 Å thick, with its lowest 42% of atoms held and Al and Cu outermost. In rev-vdW-DF2 its surface energy is 20% above that of the lowest face that was tried, (001), at chemical potentials midway between those of the film's equilibria with its two neighbouring solids. In rev-vdW-DF2's tests of this slab with Cl, CO and an adatom, a finer k-mesh than the energies' moved an energy of adsorption by up to 0.03 eV (2.5%), a wider cell (where the site was the same) by 0.01 eV (1.1%), and more held layers by 0.11 eV (10.4%), where the percentages are of those energies' mean size. By rev-vdW-DF2's static energies this ending would take up more Al even at the film's Al-poor limit, so a lone fragment here binds to a face that would probably be partly covered. The film is taken to be this form of the crystal, though it may grow in another, or be amorphous.", "method": "Plane-wave PAW DFT in our DFT code. rev-vdW-DF2 made the structures and vibrations, from starts that learned potentials proposed, and r²SCAN+rVV10, optB88-vdW and RPBE are single points on those structures. optB88-vdW is close kin to rev-vdW-DF2, so their agreement shows little, and RPBE has no dispersion, so it binds large fragments too weakly. A star marks what is adsorbed. Each fragment is alone in its cell on a clean face, where a film that grows is crowded and rough. Energies are electronic, with no zero-point energy unless they say so. The slab is Al48Cu24, with its lowest 30 atoms held, in a cell of 1.41 nm² by 22.5 Å, with a dipole correction. Its k-mesh is 2×2 shifted for structures and 3×3 shifted for energies, which are extrapolated from a Gaussian smearing of 0.2 eV. Each energy had a search for lower electronic states. rev-vdW-DF2's also tested for a magnet, and the other methods have spin only where it found one. Wavenumbers are with the slab held still, so by the reduced mass the stretch of a bond to one of its atoms is too low, by up to about half where that atom is much the lighter. Reactants and products are each at their lowest found, and apart, from runs that aren't among those timed here. Atoms count as bonded within 1.22 times the sum of their covalent radii plus 0.1 Å, and hollows of different stacking aren't told apart.", "search": "The learned potential PET-MAD began 18 scans and 40 guesses with the bonds half made, and refined the lowest, which it also tried at 24 other places. Another learned potential climbed from 32 copies of the lowest tops. DFT tried 4 of the lowest paths, and a lower one may exist. Moves between sites and conformers are taken to be faster than the step. One calculator jumped between all these structures, which is the likely cause of any warning on its trajectory's energy.", "known_errors": ["Against 15 barriers of small molecules on Ru, Rh, Ir and NiAl, derived from measurements (three are those of functionals that match molecular beams, one of them RPBE), the mean absolute error was 0.41 eV (46% of the mean size) in rev-vdW-DF2, 0.50 (55%) in r²SCAN+rVV10, 0.35 (39%) in optB88-vdW and 0.16 (18%) in RPBE. On average rev-vdW-DF2 put the 7 from the gas 0.56 eV (77%) too low, the 5 splittings on the surface 0.29 eV (31%) too low and the 3 recombinations 0.28 eV (22%) too high. In rev-vdW-DF2, 29 differences between them of over 0.2 eV (0.87 on average) were 58% off, and 86% had the right sign. So rev-vdW-DF2 missed our pass mark (0.2 eV and 25%, with differences under 50% off and 85% right in sign). RPBE met it. Trends between faces are barely tested. No measured case had a halogen, a precursor or a large ligand, or was on Mo or a silicide.", "A random 162 steps were searched again on PET-MAD alone, about three times as hard and from another seed. In rev-vdW-DF2 its top was over 0.1 eV lower (about 14% of a typical barrier) in 24, and that much higher in 11. Only 10 of the lower ones were converged saddles that lead to the products, and those were at most 0.5 eV lower.", "As a test of the program alone, VASP made r²SCAN+rVV10 single points on the same structures for 1099 steps of smaller fragments without spin. Its barriers differed from our DFT code's by a mean 0.004 eV (0.6% of their mean size), and by at most 0.03."], "outcome": "The top is a saddle that was converged on DFT's forces, with a negative curvature along its mode. DFT relaxations from its two sides gave the structures before and after it. Those could stop at 0.05 eV/Å, so either may be a shelf and no true minimum.", "top_above_the_reactants_eV": {"rev-vdW-DF2": 0.85, "r²SCAN+rVV10": 0.89, "optB88-vdW": 0.89, "RPBE": 1.19, "range": "0.34 eV, 36% of their mean size (0.04 eV without RPBE)"}, "reaction_energy_eV": {"rev-vdW-DF2": -0.6, "r²SCAN+rVV10": -0.64, "optB88-vdW": -0.6, "RPBE": -0.37, "range": "0.27 eV, 49% of their mean size (0.04 eV without RPBE)", "signs": "agree"}, "rates": {"about": "By transition-state theory, at kT/h over the highest in free energy of the top and the two sides, with no tunnelling, diffusion or count of equivalent paths. Where two fragments meet, a constant is per site, and is to be multiplied by both coverages. The adsorbate's atoms vibrate harmonically on a rigid slab, with imaginary modes and those under 50 cm⁻¹ raised to that, which understates the entropy of what is loosely bound.", "°C": [200, 300, 400], "forward": {"rev-vdW-DF2_zero_point_change_to_the_top_eV": -0.08, "rev-vdW-DF2_prefactor_over_the_top_at_300_°C_per_s": "2.2e+12", "log10_rate_constant_per_s": {"rev-vdW-DF2": [4.0, 5.5, 6.6], "r²SCAN+rVV10": [3.7, 5.2, 6.3], "optB88-vdW": [3.6, 5.1, 6.2], "RPBE": [0.4, 2.5, 4.0], "range": [3.6, 3.0, 2.6], "range_without_RPBE": [0.4, 0.4, 0.4]}}, "backward": {"rev-vdW-DF2_zero_point_change_to_the_top_eV": -0.04, "rev-vdW-DF2_prefactor_over_the_top_at_300_°C_per_s": "5.2e+12", "log10_rate_constant_per_s": {"rev-vdW-DF2": [-2.3, 0.3, 2.2], "r²SCAN+rVV10": [-3.1, -0.3, 1.6], "optB88-vdW": [-2.8, 0.0, 1.9], "RPBE": [-3.5, -0.6, 1.4], "range": [1.2, 0.9, 0.8], "range_without_RPBE": [0.8, 0.6, 0.6]}}}, "in_rev-vdW-DF2": {"apart": {"CH3CNC(CH)CH2*": "C to 1 Al (×2); N to 1 Al and 1 Cu; C to 1 Al and 1 Cu", "CH2C(CH)N*": "C to 1 Al and 1 Cu; C to 1 Al; N to 3 Al", "CH3C*": "C to 2 Al and 1 Cu"}, "along_the_path": {"before": {"eV_against_the_top_on_the_structures_mesh": -0.13, "parting_N7–C8_Å": 1.58, "bonded": "C to 2 Al and 1 Cu (×2); C to 1 Cu; C to 1 Al; N to 3 Al"}, "top": {"eV_against_the_top_on_the_structures_mesh": 0.0, "parting_N7–C8_Å": 1.98, "bonded": "C to 2 Al and 1 Cu (×2); C to 1 Cu; C to 1 Al; N to 3 Al"}, "after": {"eV_against_the_top_on_the_structures_mesh": -1.69, "parting_N7–C8_Å": 3.42, "bonded": "C to 1 Al and 1 Cu; C to 1 Al; N to 3 Al; C to 2 Al and 1 Cu"}}, "at_the_top": {"bonds_to_the_slab_Å": {"C1–Cu(s)": [2.14], "C1–Al(s)": [2.18, 2.25], "C3–Cu(s)": [2.33], "C4–Al(s)": [2.07], "N7–Al(s)": [1.92, 2.04, 2.14], "C8–Al(s)": [1.95, 2.43], "C8–Cu(s)": [1.95]}, "own_bonds_Å": {"C1–C3": 1.43, "C3–C4": 1.47, "C3–N7": 1.43, "C8–C9": 1.5}, "bader_charge_e": -3.69, "bader_charges_e": {"C1": -0.95, "C3": 0.23, "C4": -0.56, "N7": -1.68, "C8": -0.87, "C9": 0.01}, "work_function_eV": {"clean": 4.6, "with_it": 4.08}, "d_band_centre_of_the_bonded_atoms_when_clean_eV": -3.3, "largest_move_of_a_slab_atom_Å": 1.12, "wavenumbers_cm-1": "191i 157 172 206 236 262 277 298 340 366 386 500 552 607 614 665 821 877 905 946 996 1031 1044 1066 1184 1291 1327 1390 1393 1427 2880 2940 2950 2958 3010 3028", "structure_Å": "C1 0.00 0.00 1.00; H2 0.58 -0.22 1.90; C3 -0.47 1.34 0.87; C4 -0.03 2.54 1.59; H5 -0.84 3.07 2.12; H6 0.82 2.35 2.26; N7 -1.59 1.43 -0.03; C8 -3.20 0.77 0.91; C9 -3.14 1.26 2.33; H10 -2.19 1.06 2.84; H11 -3.40 2.33 2.45; H12 -3.92 0.69 2.86; Al(s) 0.35 -1.50 -0.56; Cu(s) 1.42 0.82 -0.38; Al(s) -2.02 -0.65 0.26; Al(s) 0.35 3.76 -0.03; Al(s) -0.80 1.05 -1.87; Al(s) -2.89 2.77 -0.44; Cu(s) -4.72 1.01 -0.29"}}, "notes_on_the_results": {"doubts": ["The top moves an atom of the slab by 1.12 Å, so it doesn't simply lie on the face as that was cut.", "The minimum just after the top lies 0.21 eV below the products apart, so the way back from there is that much higher."]}, "run_times": ["a search for a fragment's poses with the learned potential PET-MAD (84 atoms): 729 s on 16 vCPUs (AMD EPYC).", "a search for a step's saddles with the learned potential PET-MAD (84 atoms): 1,410 s on 16 vCPUs (AMD EPYC).", "rev-vdW-DF2 search for a saddle and its ends in our DFT code, with the learned potential PET-MAD choosing the steps, 2 runs (84 atoms): 1,186 to 1,188 s each on 16 vCPUs (AMD EPYC, Intel Xeon).", "rev-vdW-DF2 relaxation of a slab in our DFT code (72 atoms): 53 s on 16 vCPUs (Intel Xeon).", "rev-vdW-DF2 single point on a slab in our DFT code, with a search for lower electronic states, 3 runs (72 to 84 atoms): 18 to 469 s each on 16 vCPUs (AMD EPYC, Intel Xeon).", "r²SCAN+rVV10 single point on a slab in our DFT code, with a search for lower electronic states, 2 runs (72 to 84 atoms): 152 to 241 s each on 16 vCPUs (Intel Xeon).", "optB88-vdW single point on a slab in our DFT code, with a search for lower electronic states, 2 runs (72 to 84 atoms): 28 to 158 s each on 16 vCPUs (AMD EPYC, Intel Xeon).", "RPBE single point on a slab in our DFT code, with a search for lower electronic states, 2 runs (72 to 84 atoms): 21 to 119 s each on 16 vCPUs (AMD EPYC, Intel Xeon).", "searches for saddles and their ends with a learned potential, and not DFT (84 atoms): 19 s on one shared H100.", "rev-vdW-DF2 force constants of an adsorbate by finite differences in our DFT code, 2 runs (84 atoms): 304 to 1,134 s each on 16 vCPUs (AMD EPYC, Intel Xeon)."]}